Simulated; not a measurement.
{"formula": "Sc2AuGe2", "space_group": "P4/mbm", "property": "optical response and colour of a metal", "method": {"name": "r²SCAN", "program": "dft", "known_error": "In our tests on 21 metals, its reflectance near 633 nm missed the measured one by 4 percentage points in the median, but by 19 to 28 in copper, TiN and AuAl₂, and in an earlier test by 38 in VN."}, "notes": ["The spectrum is that of independent particles, without local fields or spin–orbit coupling. The free electrons' damping isn't calculated, but taken as 0.1 eV. The transitions between bands are smeared by 0.1 eV, and their lifetimes, which would smooth peaks and dips, are left out.", "A reflectance is a flat surface's at normal incidence, and the colour is that of its mirror reflection in daylight. They and ε are means over polarisations. The film is free-standing and has that mean ε, and the sunlight is AM1.5G. The sphere is far smaller than the wavelength, and a value for a range is a mean over photon energy.", "r²SCAN puts the filled d bands of Au too high, so any transitions from them begin too low, in a true metal by some tenths of an eV.", "The lowest plasmon is taken as the first energy at which ε₁ rises through zero with an ε₂ under 2, or under 5 if that zero is sharp. The strongest peak of energy loss can lie far higher. Over 8 eV ε₁ often grazes zero, so the plasmon can be many eV wide, and another zero could have counted. Its energy hasn't been tested against measurement."], "values": {"unscreened_plasma_energy_of_free_electrons_eV": 3.66, "least_unscreened_plasma_energy_over_polarisations_eV": 3.54, "polarisation_of_plasmon_and_onset": "none, as they are those of the mean ε", "lowest_plasmon_eV": 15.84, "interband_onset_eV": null, "reflectance_percent": {"450 nm": 50, "550 nm": 48, "633 nm": 52, "650 nm": 51}, "permittivity_at_633_nm": {"ε1": 4.7, "ε2": 22}, "interband_ε2": {"0.5 eV": 23, "0.75 eV": 26, "1 eV": 22, "1.25 eV": 23, "1.5 eV": 20, "2 eV": 21, "3 eV": 13, "5 eV": 8.7}, "colour_CIELAB": {"L*": 75, "a*": 2, "b*": -1, "C*": 2}, "sunlight_absorbed_by_an_opaque_piece_percent": 49, "daylight_through_a_10_nm_film_percent": 24, "width_of_hyperbolic_range_eV": 0.0, "absorption_of_a_small_sphere_in_water_um2_per_um3": {"400 to 700 nm": 14, "700 to 1350 nm": 5.5}, "mean_interband_ε2_from_800_to_2500_nm": 23}, "structure": {"cell": {"a": 6.768, "c": 4.032}, "sites": [["Sc", "4g", 0.173, 0.673, 0], ["Au", "2b", 0, 0, 0.5], ["Ge", "4h", 0.37, 0.87, 0.5]], "relaxed_in": "r²SCAN", "starting_structure": "a calculated one from the Alexandria database"}, "ground_state": {"method": "r²SCAN", "program": "dft", "energy_above_hull_meV_per_atom": 44, "magnetic_order": "none"}, "notes_on_the_results": {"notes": ["The free electrons' plasma energy is 3.66 eV (3.7 across c and 3.5 along c). The mean ε₁ first rises through zero at 0.68 eV, but with an ε₂ of 28 that is too damped to count as a plasmon. The lowest zero that is sharp, or has little loss, is the plasmon at 15.84 eV.", "The mean ε₂ of the transitions between bands is already over 1 at 0.3 eV, the lowest energy that is looked at, so no onset is given. A clear window, in which it stays under 1 just above the plasmon, is looked for only where the plasmon lies under 5 eV.", "At 633 nm, depending on the polarisation, it reflects 55% across c and 45% along c, a contrast of 10 points.", "The absorption of a small sphere of it in water has no strong, clear peak between 0.5 and 5 eV, but rises to 59 μm² per μm³ by 5 eV. The sphere's plasmon needs ε₁ near −3.5 and a small ε₂.", "From 5.04 eV to 5.86 eV, ε₁ is negative for one polarisation and positive for another, and that is the widest of several such stretches. But to count as hyperbolic it has to be larger in size than ε₂ in both, and no such range is 0.05 eV wide. Within that stretch it comes nearest at 5.64 eV, where ε is −3.7 + 8.2i across c and 0.93 + 9.0i along c."]}, "run_times": {"this_property": ["r²SCAN single point with independent-particle optics (10 atoms, 350 k-points, 175-point k-mesh for the optics, 145 bands, k·p interpolation between the k-points): 62 s on 4 vCPUs (AMD EPYC)."]}}